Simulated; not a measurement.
{"formula": "VPt2Zn", "space_group": "I4/mmm", "property": "relaxed structure and formation energy", "method": {"name": "r²SCAN", "program": "our DFT code", "known_error": "On magnetic metals in our tests, it missed measured formation enthalpies by 0.08 eV per atom and volumes by 2% on average. Its competing phases and elements may have used any of our builds. Put on one zero, their energies agreed within 0.13 meV per atom in nine of ten, but about one magnetic run in fifty ended in another state."}, "notes": ["A learned potential took the relaxation's first steps, and DFT finished it. No distortion of lower symmetry was looked for, except any that an order of spins or orbitals brings, so the crystal may be unstable against one.", "The values with spin–orbit coupling rest on a further run, with no atom moved and the spins started along c. All the others leave it out. In our tests on six compounds, our DFT code and VASP differed by 0.01 eV per atom on average in the coupling's effect on the formation energy.", "The hull is built from a list of measured and predicted phases of these elements, in the same method. Most of those were relaxed by a learned potential and then loosely by DFT, which in a few left the potential's cell as it was.", "In our tests the cohesive energies of 22 transition metals missed by 0.4 eV per atom on average, and a compound carries its elements' errors in proportion.", "The states at the Fermi level are averaged over about 0.1 eV.", "The formation energy is relative to bcc V, fcc Pt and hcp Zn.", "A non-collinear magnetic order, of which none was calculated, may be lower.", "r²SCAN can give a metal moments that are too large, or that the real one lacks, and can choose the wrong order."], "values": {"formation_energy_eV_per_atom": -0.608, "energy_above_hull_meV_per_atom": 53, "cohesive_energy_eV_per_atom": 4.98, "band_gap_eV": 0.0, "states_at_fermi_level_per_eV_per_atom": 0.61, "unenhanced_sommerfeld_coefficient_mJ_per_K2_per_mol_of_atoms": 1.44, "density_g_per_cm3": 14.58, "volume_Å3_per_atom": 14.42, "magnetic_order": "antiferromagnetic", "kind_of_order_is_decided_in_this_method": true, "net_moment_μB_per_formula_unit": 0.0, "formation_energy_with_spin_orbit_eV_per_atom": -0.588, "band_gap_with_spin_orbit_eV": 0.0, "states_at_fermi_level_with_spin_orbit_per_eV_per_atom": 0.63, "dimensions_of_bonding": 3, "is_polar": false, "nearest_neighbours_Å": {"Pt–Zn": 2.71, "V–Pt": 2.71}, "neighbours": {"V": "8 Pt at 2.71 Å and 4 Zn at 2.79 Å [cuboctahedron]", "Pt": "4 V at 2.71 Å, 4 Zn at 2.71 Å and 4 Pt at 2.79 Å [cuboctahedron]", "Zn": "8 Pt at 2.71 Å and 4 V at 2.79 Å [cuboctahedron]"}, "shortest_distances_of_other_pairs_Å": {"V–V": 3.94, "Zn–Zn": 3.94}, "lowest_mixture_of_other_formulas": [{"formula": "VPt", "space_group": "Pmma", "share_of_atoms": 0.5, "formation_energy_eV_per_atom": -0.678, "structure_is_from": "the Materials Project"}, {"formula": "PtZn", "space_group": "P4/mmm", "share_of_atoms": 0.5, "formation_energy_eV_per_atom": -0.632, "structure_is_from": "the Materials Project"}], "energy_above_that_mixture_meV_per_atom": 47}, "structure": {"cell": {"a": 3.94, "c": 7.434}, "sites": [["V", "2a", 0, 0, 0], ["Pt", "4d", 0, 0.5, 0.25], ["Zn", "2b", 0, 0, 0.5]], "relaxed_in": "r²SCAN", "before_relaxation": {"source": "a calculated one from the Alexandria database", "space_group": "I4/mmm", "cell": {"a": 3.929, "c": 7.487}, "sites": [["V", "2a", 0, 0, 0], ["Pt", "4d", 0, 0.5, 0.25], ["Zn", "2b", 0, 0, 0.5]]}}, "notes_on_the_results": {"notes": ["The crystal lies 53 meV per atom above another structure of this formula, one from Alexandria in space group P4/mmm. That structure has a formation energy of −0.662 eV per atom and 14.3 Å³ per atom, and is listed with 4 atoms in its primitive cell. On its own mesh of k-points, that structure's gap is zero in r²SCAN."]}, "run_times": {"relaxation_and_ground_state": ["The learned potential PET-OMat, first guess at the structure, which DFT may not use (4 atoms): 11 s on 4 vCPUs (AMD EPYC).", "Our DFT code, r²SCAN single point, 9 runs: from 10 s (4 atoms, 147 k-points, spin-polarised) to 45 s (16 atoms, 200 k-points, spin-polarised, light settings) on 4 vCPUs (Intel Xeon), summing to 2.5 min.", "Our DFT code, r²SCAN single point, 4 runs (spin-polarised): from 10 s (8 atoms, 500 k-points, light settings) to 30 s (8 atoms, 1,728 k-points) on 16 vCPUs (Intel Xeon), summing to 73 s.", "Our DFT code, r²SCAN relaxation (4 atoms, 800 k-points, spin-polarised, 5 steps): 30 s on 4 vCPUs (Intel Xeon).", "Our DFT code, r²SCAN relaxation, 2 runs (spin-polarised, 4 steps): 19 s (4 atoms, 3,456 k-points) and 19 s (8 atoms, 375 k-points) on 16 vCPUs (Intel Xeon).", "Our DFT code, r²SCAN single point with band energies (8 atoms, 1,728 k-points, bands at 548 k-points, spin-polarised): 48 s on 16 vCPUs (Intel Xeon).", "Our DFT code, r²SCAN single point with density of states (8 atoms, 192 k-points, 1,536-point k-mesh for the density of states, spin-polarised): 10 s on 16 vCPUs (Intel Xeon).", "Our DFT code, r²SCAN+SOC single point with density of states (8 atoms, 192 k-points, 1,536-point k-mesh for the density of states): 85 s on 16 vCPUs (Intel Xeon).", "Together these used 81 vCPU-minutes."]}}